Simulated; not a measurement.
{"formula": "Rb3At2Br", "space_group": "Immm", "property": "effective masses", "method": {"name": "r²SCAN+rVV10 without spin–orbit coupling or phonons, as the bare bands' conductivity masses, averaged over each edge's carriers at 300 K", "program": "The DFT code and BoltzTraP2 26.3.1", "known_error": "Without spin–orbit coupling, masses in compounds of Tl, Pb, Bi, Po or At can be far off, and in our tests on two lead chalcogenides were about four times the measured ones or more."}, "notes": ["A carrier's mass is the harmonic mean over directions.", "The distance to the next band is the least at one k-point, among the states within 0.1 eV of the edge.", "Spin–orbit coupling on its heavy atoms can change the masses markedly.", "The remaining notes are on the crystal's structure and ground state.", "Nearly all the compounds of At from which the hull is built are copies of like elements' compounds, so a missing competing phase is likelier than usual.", "Spin–orbit coupling, left out unless a result names it, is strong in At. In our r²SCAN tests it raised four astatides' formation energies by 0.2 eV per At atom, lowered KAtF₄'s by as much, and narrowed the astatides' gaps by up to 0.9 eV.", "The gap in r²SCAN+rVV10 is typically 20 to 30% too narrow, by our tests.", "With spin–orbit coupling a gap in r²SCAN+rVV10 is usually too narrow, so it needn't be nearer the real one than the gap without."], "structure": {"cell": {"a": 5.105, "b": 7.296, "c": 15.459}, "sites": [["Rb", "2a", 0, 0, 0], ["Rb", "4i", 0, 0, 0.3492], ["At", "4j", 0.5, 0, 0.1721], ["Br", "2d", 0.5, 0, 0.5]], "relaxed_in": "r²SCAN+rVV10", "starting_structure": "a guess, made by putting other elements into another crystal's structure, with its cell estimated from like compounds, by learned potentials and a fit to DFT's volumes"}, "values": {"electron_mass_mₑ": 0.31, "electron_masses_by_direction_mₑ": {"along b": 0.31, "along c": 0.32, "along a": 0.32}, "electron_density_of_states_mass_mₑ": 0.31, "effective_density_of_conduction_states_at_300_K_per_cm3": 4.3e+18, "conduction_bottom_at": "Γ", "distance_to_the_next_conduction_band_eV": 1.91, "hole_mass_mₑ": 1.7, "hole_masses_by_direction_mₑ": {"along a": 0.83, "along b": 3.4, "along c": 3.9}, "hole_density_of_states_mass_mₑ": 2.0, "effective_density_of_valence_states_at_300_K_per_cm3": 7.3e+19, "valence_top_at": "Γ", "distance_to_the_next_valence_band_eV": 0.02}, "ground_state": {"method": "r²SCAN+rVV10", "program": "dft", "energy_above_hull_meV_per_atom": 15, "magnetic_order": "none"}, "run_times": {"this_property": ["r²SCAN+rVV10 single point with band energies, 2 runs (6 atoms, 48 k-points): 44 s (bands at 40 k-points) and 47 s (bands at 35 k-points) on 4 vCPUs (Intel Xeon).", "r²SCAN+rVV10 single point with band energies, 4 runs (6 atoms, 48 k-points): from 15 s (bands at 162 k-points) to 36 s (bands at 320 k-points) on 16 vCPUs (Intel Xeon), summing to 1.7 min.", "BoltzTraP2, band interpolation and Boltzmann transport (6 atoms, 5 bands, 352 irreducible k-points): 17 s on 4 vCPUs (Intel Xeon).", "Together these used 34 vCPU-minutes."]}}